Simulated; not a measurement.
{"formula": "La2YSe4", "space_group": "Cmcm", "property": "plasma frequency and Fermi velocity", "method": {"name": "r²SCAN+rVV10", "program": "The DFT code and BoltzTraP2 26.3.1", "known_error": "In our tests on 28 metals, its plasma frequencies missed the measured ones by 13% in the median and were mostly too high, most of all in the magnets Fe and FeSn, at 1.7 and 2.6 times the measured."}, "notes": ["BoltzTraP2 interpolated the bands from 258 irreducible k-points. The sums over the Fermi surface are at 300 K, without spin–orbit coupling. The plasma frequency is Drude's, unscreened. All electrons are taken to have one mean free path λ, which isn't calculated. Correlations that make electrons heavier are left out."], "structure": {"cell": {"a": 4.049, "b": 14.19, "c": 14.105}, "sites": [["La", "8f", 0, 0.3692, 0.0735], ["Y", "4c", 0, 0.127, 0.25], ["Se", "4a", 0, 0, 0], ["Se", "4c", 0, 0.483, 0.25], ["Se", "8f", 0, 0.2819, 0.6267]], "relaxed_in": "r²SCAN+rVV10", "starting_structure": "a calculated one from the Alexandria database"}, "values": {"plasma_frequency_eV": 2.08, "rms_fermi_velocity_1e5_m_per_s": 3.32, "resistivity_times_mean_free_path_1e-16_ohm_m2": 43.9, "lowest_plasma_frequency_eV": 1.03, "highest_plasma_frequency_eV": 3.01, "resistivity_times_mean_free_path_along_best_axis_1e-16_ohm_m2": 24.4, "resistivity_times_mean_free_path_along_worst_axis_1e-16_ohm_m2": 147}, "ground_state": {"method": "r²SCAN+rVV10", "program": "dft", "energy_above_hull_meV_per_atom": 108, "magnetic_order": "none"}, "notes_on_the_results": {"notes": ["The plasma frequency is 3.01 eV along a, 1.69 along c and 1.03 along b, with a root mean square of 2.08. On their own k-mesh, these sums have 0.44 states per eV and atom at the Fermi level.", "The resistivity times λ is 24.4 × 10⁻¹⁶ Ω m² along a, 48.4 along c and 147 along b, with a harmonic mean of 43.9."]}, "run_times": {"this_property": ["r²SCAN+rVV10 single point with band energies, 5 runs (14 atoms, 180 k-points): from 9 s (bands at 50 k-points) to 1.9 min (bands at 320 k-points) on 16 vCPUs, summing to 3.8 min.", "BoltzTraP2, band interpolation and Boltzmann transport, 3 runs (14 atoms, 4 bands): from 2 s (50 irreducible k-points) to 2 s (258 irreducible k-points) on 4 vCPUs (Intel Xeon), summing to 6 s.", "Together these used 60 vCPU-minutes."]}}